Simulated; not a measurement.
{"formula": "Mn2VO4(OH)", "space_group": "Pnma", "property": "relaxed structure and formation energy", "method": {"name": "r²SCAN+U (U = 1.7 eV on Mn and 1 eV on V)", "program": "dft", "known_error": "On oxides and halides with a U in our tests, it missed measured formation enthalpies by 0.03 eV per atom and volumes by 1% on average. Its competing phases and elements may have used any of our builds. Put on one zero, their energies agreed within 0.13 meV per atom in nine of ten, but about one magnetic run in fifty ended in another state."}, "notes": ["A learned potential took the relaxation's first steps, and DFT finished it. No distortion of lower symmetry was looked for, except any that an order of spins or orbitals brings, so the crystal may be unstable against one.", "The hull is built from a list of measured and predicted phases of these elements, in the same method. Most of those were relaxed by a learned potential and then loosely by DFT, which in a few left the potential's cell as it was.", "The energies of the metals with a U, and of O₂, F₂ and Cl₂, each have a shift that is fitted to measured formation enthalpies.", "A label such as Mn1 counts that element's sites, in the structure's order.", "The formation energy is relative to Mn's fitted energy, V's fitted energy, O₂'s fitted energy and H₂ molecules.", "Our list of phases has no other structure of this formula, so none was compared.", "In our tests on oxides of divalent Mn or Ni, the gap in r²SCAN with a U was mostly too narrow, by up to 1.8 eV.", "r²SCAN+U can choose the wrong magnetic order, or give one to a crystal that really has none."], "caution": "Some of these results are doubtful; see the notes after them.", "structure": {"cell": {"a": 14.906, "b": 6.094, "c": 9.159}, "sites": [["Mn", "4c", 0.0716, 0.25, 0.0806], ["Mn", "4c", 0.2872, 0.25, 0.1574], ["Mn", "8d", 0.1381, 0.5031, 0.3743], ["V", "4c", 0.0753, 0.25, 0.6861], ["V", "4c", 0.335, 0.25, 0.5257], ["O", "4c", 0.0535, 0.25, 0.3083], ["O", "4c", 0.0994, 0.25, 0.8665], ["O", "4c", 0.253, 0.25, 0.3852], ["O", "4c", 0.2744, 0.25, 0.9259], ["O", "4c", 0.4351, 0.25, 0.4464], ["O", "4c", 0.4615, 0.25, 0.8434], ["O", "8d", 0.1213, 0.0159, 0.609], ["O", "8d", 0.1712, 0.512, 0.1332], ["H", "4c", 0.2124, 0.25, 0.8907], ["H", "4c", 0.4924, 0.25, 0.1564]], "relaxed_in": "r²SCAN+U (U = 1.7 eV on Mn and 1 eV on V)", "before_relaxation": {"source": "a measured one from the Crystallography Open Database", "space_group": "Pnma", "cell": {"a": 14.911, "b": 6.122, "c": 9.164}, "sites": [["Mn", "4c", 0.0713, 0.25, 0.0835], ["Mn", "4c", 0.2887, 0.25, 0.1598], ["Mn", "8d", 0.1382, 0.5023, 0.3766], ["V", "4c", 0.0743, 0.25, 0.6875], ["V", "4c", 0.3343, 0.25, 0.5272], ["O", "4c", 0.0539, 0.25, 0.3099], ["O", "4c", 0.0956, 0.25, 0.8678], ["O", "4c", 0.2521, 0.25, 0.3867], ["O", "4c", 0.2751, 0.25, 0.9284], ["O", "4c", 0.4334, 0.25, 0.4463], ["O", "4c", 0.461, 0.25, 0.8456], ["O", "8d", 0.121, 0.0171, 0.6122], ["O", "8d", 0.1713, 0.5131, 0.1339], ["H", "4c", 0.2151, 0.25, 0.89], ["H", "4c", 0.492, 0.25, 0.159]]}}, "values": {"formation_energy_eV_per_atom": -2.082, "energy_above_hull_meV_per_atom": 2, "band_gap_eV": 1.81, "gap_is_direct": false, "least_direct_gap_eV": 1.84, "density_g_per_cm3": 3.86, "volume_Å3_per_atom": 11.55, "magnetic_order": "ferrimagnetic", "kind_of_order_is_decided_in_this_method": true, "net_moment_μB_per_formula_unit": 0.0, "dimensions_of_bonding": 3, "is_polar": false, "nearest_neighbours_Å": {"O–H": 0.97, "V–O": 1.66, "Mn–O": 2.0}, "neighbours": {"Mn1": "5 O at 2.00 to 2.23 Å [distorted MnO₅ trigonal bipyramid]", "Mn2": "6 O at 2.13 to 2.36 Å [MnO₆ octahedron, uneven bonds, angles 81 to 110°]", "Mn3": "6 O at 2.05 to 2.31 Å [MnO₆ octahedron, uneven bonds, angles 82 to 100°]", "V1 and V2": "4 O at 1.66 to 1.78 Å [VO₄ tetrahedron]", "O1 and O4": "1 H at 0.97 to 0.98 Å and 3 Mn at 2.05 to 2.13 Å", "O2 and O5": "1 V at 1.66 to 1.69 Å and 1 Mn at 2.00 to 2.05 Å (V–O–Mn 156 to 161°)", "O3 and O8": "1 V at 1.76 to 1.78 Å and 3 Mn at 2.15 to 2.36 Å", "O6 and O7": "1 V at 1.72 to 1.73 Å and 2 Mn at 2.13 to 2.17 Å", "H1": "1 O at 0.98 Å, facing 1 O at 1.70 Å (O–H···O 168°)", "H2": "1 O at 0.97 Å, facing 2 O at 2.38 Å (O–H···O 137°)"}, "shortest_distances_of_other_pairs_Å": {"Mn–Mn": 3.01, "Mn–V": 3.38}, "lowest_mixture_of_other_formulas": [{"formula": "Mn5V2O8(OH)4", "space_group": "C2/m", "share_of_atoms": 0.639, "formation_energy_eV_per_atom": -1.961, "structure_is_from": "the Materials Project"}, {"formula": "Mn3V2O8", "space_group": "Cmce", "share_of_atoms": 0.361, "formation_energy_eV_per_atom": -2.3, "structure_is_from": "the Materials Project"}], "energy_above_that_mixture_meV_per_atom": 2}, "measured": ["Measured at an unlisted temperature: a = 14.911 Å, b = 6.122 Å and c = 9.164 Å (Sun and Möller, Acta Crystallographica E, 2014; COD 2239654). The relaxed volume is 0.6% smaller. In the measured cell, the relaxed fractional coordinates put every atom within 0.06 Å of its measured place.", "Measured: volume 11.62 Å³/atom (293 K, diffraction)."], "notes_on_the_results": {"notes": ["Through its 5 O, Mn1 shares edges with 3 Mn, and corners with 4 V. Through its 6 O, Mn2 shares edges with 5 Mn, and corners with 5 V. Through its 6 O, Mn3 shares edges with 5 Mn, and corners with 4 V. Through its 4 O, V1 shares corners with 7 Mn. Through its 4 O, V2 shares corners with 10 Mn.", "The relaxed crystal is itself among the listed phases, one from the Materials Project, and the Materials Project or the COD lists a sample in its space group.", "In its magnetic order, a distortion shifts atoms by up to 0.01 Å, which is averaged out in the structure that is given.", "Occupations of the d shells' natural orbitals, out of 1 for each spin, with U = 1.7 eV on Mn and 1 eV on V: Mn1, majority 0.99 × 4, 0.96 and minority 0.11, 0.06, 0.04, 0.03 × 2; Mn2, majority 1.00, 0.99 × 2, 0.98 × 2 and minority 0.09, 0.07, 0.03 × 2, 0.02; Mn3, majority 1.00, 0.99 × 2, 0.97 × 2 and minority 0.11, 0.08, 0.04, 0.03, 0.02; V1, majority 0.36, 0.34 × 2, 0.30, 0.29 and minority 0.36, 0.35, 0.33, 0.30, 0.28. Other sites are left out.", "The band gap is indirect, from a point near k = (0, 0, 0.22) to a point near k = (0, 0.22, 0). At their nearest, the two edges' k-points lie 0.27 Å⁻¹ apart. Both edges of the gap belong to the spin of the positive moments. The least direct gap within one spin lies at Γ. Here k is in the reciprocal axes of the conventional cell."]}, "run_times": {"relaxation_and_ground_state": ["The learned potential PET-OMat, first guess at the structure, which DFT may not use (72 atoms): 15 s on 4 vCPUs (Intel Xeon).", "r²SCAN+U single point, 86 runs (spin-polarised): from 13 s (72 atoms, 12 k-points, light settings) to 3.3 min (72 atoms, 48 k-points) on 16 vCPUs, summing to 48 min.", "r²SCAN+U relaxation, 4 runs (72 atoms, 12 k-points, spin-polarised): from 37 s (5 steps) to 67 s (6 steps) on 16 vCPUs (AMD EPYC), summing to 3.4 min.", "r²SCAN+U single point with band energies, 2 runs (72 atoms, 48 k-points, spin-polarised): 1.8 min (bands at 18 k-points) and 4.4 min (bands at 42 k-points) on 16 vCPUs.", "Together these used 15 vCPU-hours."]}}